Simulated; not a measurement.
{"material": "amorphous Si₈₉B₁₁ oxide", "family": "silicate glasses and oxynitrides", "design": {"base": "Si", "second": "B", "second_percent": 11, "third": null, "third_percent": 0, "fourth": null, "fourth_percent": 0, "nitrogen": 0}, "nominal_atomic_percent": {"B": 3.74, "O": 66.04, "Si": 30.22}, "method": "One cell of this glass, which learned potentials quenched from the melt and DFT then relaxed. One cell's values scatter about the glass's. Springs kept the hot anions from pairing. So fast a quench leaves more disorder than a real glass has, and the composition may really crystallise or unmix. VASP then calculated the cells in r²SCAN+rVV10 at one k-point, without spin. A cell counts as relaxed if no force is over 0.15 eV/Å. A learned potential proposes how the ions follow a strain or a field, and directions in which it slides are pinned. That can leave one cell's modulus a fifth too high. The moduli are Voigt's averages, an upper bound. Neighbours are counted within 1.32 times the cation's usual distance to its three nearest anions, and their means are over the cations. The mean bond length averages each kind of bond's median. The formation energy is from the elements' crystals and molecules, whose runs had their own cutoff and k-meshes, with no correction. The electrons' responses are plain r²SCAN's. The spectrum is of independent electrons on a finer mesh, with the empty bands raised by HSE06's shift. Tauc's line is fitted where α is 30,000 to 200,000 per cm, and no gap is given where it ends well below the cells' lowest transitions. The index is at 633 nm, from ε∞ in a finite field, with that spectrum's dispersion.", "check_against_measurements": {"summary": "Against measurements on dense films and bulk glasses of oxides and oxynitrides, this method's mean error, and its root-mean-square error in a change, were: density 1% low and 5% (45 cases); Young's modulus 18% low and 21% (29 cases); index 1% high and 3% (34 cases); dielectric constant κ 3% low and 37% (76 cases); Tauc gap 13% low and 23% (31 cases, and 1 with no value). Over amorphous materials of all sorts, they were 1% high and 2% for 50 bond lengths, and 1% high and 13% for 53 coordination numbers. No formation energy or thermal conductivity was compared.", "properties": {"density": {"bar": "met", "least_change_taken_as_resolved": "12%"}, "Young's modulus": {"bar": "missed, with an error in a change of 21% (23% among films), against a bar of 11% and 64% for predicting no change", "least_change_taken_as_resolved": "26%"}, "refractive index": {"bar": "missed, with an error in a change of 4.1% among films, against a bar of 3.5% and 19% for predicting no change", "least_change_taken_as_resolved": "7%"}, "dielectric constant κ": {"bar": "missed, with an error in a change of 37% (45% among films), against a bar of 15% and 90% for predicting no change", "least_change_taken_as_resolved": "57%"}, "Tauc gap": {"bar": "missed, with an error in a change of 23%, against a bar of 9% and 39% for predicting no change", "least_change_taken_as_resolved": "26%"}, "mean bond length": {"bar": "missed, with an error in a change of 2.7% among films, against a bar of 2% and 22% for predicting no change", "least_change_taken_as_resolved": "4%"}, "mean coordination number": {"bar": "missed, with an error in a change of 13% (15% among films), against a bar of 10% and 69% for predicting no change", "least_change_taken_as_resolved": "17%"}}}, "atoms_in_the_cell": {"B": 4, "O": 68, "Si": 31}, "density_g_per_cm3": 2.284, "youngs_modulus_gpa": 63.818, "mean_coordination": 3.914, "mean_bond_length_angstrom": 1.598, "formation_energy_ev_per_atom": -2.899, "static_dielectric_constant": 3.971, "refractive_index": 1.486, "tauc_gap_ev": 7.59, "bulk_modulus_gpa": 42.198, "shear_modulus_gpa": 25.569, "electronic_dielectric_constant": 2.184, "hse06_gap_between_levels_at_gamma_ev": 6.057, "failures": [], "structure_from_the_learned_potential": {"cubic_cell_side_angstrom": 11.343, "positions_angstrom": {"B": [[2.961, 0.14, 3.395], [6.553, 5.856, 2.731], [11.27, 0.865, 6.884], [4.122, 0.454, 7.963]], "O": [[10.21, 5.894, 3.643], [1.687, 0.596, 3.38], [9.752, 9.371, 0.982], [8.215, 5.304, 7.261], [0.798, 5.277, 10.745], [9.615, 3.613, 2.603], [7.764, 8.392, 5.569], [6.313, 0.691, 5.353], [6.197, 4.687, 11.285], [4.333, 4.017, 1.593], [10.077, 9.248, 6.549], [0.561, 7.642, 0.403], [5.537, 9.659, 6.126], [4.892, 6.58, 9.914], [3.58, 1.124, 8.977], [1.371, 9.48, 6.438], [0.177, 9.948, 10.587], [8.219, 8.318, 8.184], [5.433, 2.707, 4.022], [1.065, 5.233, 4.95], [10.505, 6.098, 6.514], [6.256, 4.593, 8.736], [10.272, 3.633, 7.277], [5.516, 7.066, 5.975], [2.28, 7.127, 9.677], [9.975, 5.28, 9.262], [5.008, 9.17, 1.186], [10.631, 1.356, 3.356], [7.786, 11.335, 0.89], [6.566, 2.443, 1.141], [3.702, 4.409, 5.078], [8.11, 1.526, 2.998], [9.941, 1.112, 7.106], [4.605, 2.572, 10.76], [2.879, 6.103, 0.622], [2.985, 6.942, 5.389], [0.158, 7.77, 4.838], [2.187, 9.908, 8.987], [7.8, 10.612, 6.995], [0.513, 1.202, 5.685], [3.287, 11.209, 7.028], [5.903, 6.794, 1.968], [2.265, 2.878, 10.439], [9.852, 7.86, 10.187], [5.482, 0.346, 7.832], [1.902, 0.577, 10.811], [5.686, 8.585, 3.796], [9.124, 2.724, 5.087], [3.83, 0.664, 4.306], [11.202, 10.33, 4.43], [3.699, 5.786, 7.689], [7.703, 9.219, 10.668], [7.465, 8.941, 1.979], [10.899, 3.338, 11.033], [6.046, 4.173, 6.143], [5.89, 5.231, 3.735], [4.219, 0.303, 0.208], [2.803, 5.687, 3.064], [5.87, 0.435, 2.72], [0.655, 0.233, 7.82], [2.662, 9.506, 0.155], [7.878, 5.631, 2.511], [3.328, 10.542, 2.504], [7.49, 6.624, 10.048], [1.674, 3.909, 1.445], [7.81, 2.742, 7.406], [9.836, 5.496, 0.801], [3.9, 8.126, 7.814]], "Si": [[1.164, 3.57, 11.285], [6.213, 5.629, 9.983], [2.624, 5.539, 4.648], [1.677, 6.687, 11.091], [7.075, 1.09, 1.853], [5.368, 1.099, 4.118], [4.032, 7.001, 6.611], [0.031, 9.195, 5.572], [3.351, 1.466, 10.55], [3.834, 10.283, 0.994], [10.466, 4.91, 10.762], [9.371, 2.323, 3.537], [8.173, 9.761, 0.794], [8.281, 8.005, 9.757], [3.682, 6.908, 8.909], [5.275, 4.13, 4.739], [8.496, 9.153, 6.826], [5.408, 3.381, 0.505], [9.783, 5.133, 7.605], [5.966, 8.396, 2.215], [9.253, 2.505, 6.689], [0.341, 0.522, 4.222], [7.032, 4.188, 7.394], [1.73, 10.37, 10.466], [6.275, 11.018, 6.606], [1.902, 10.547, 7.543], [2.983, 4.884, 1.7], [11.108, 6.214, 4.982], [10.757, 8.711, 11.239], [9.409, 5.189, 2.401], [6.154, 8.411, 5.321]]}}, "structure_relaxed_by_dft": {"cubic_cell_side_angstrom": 11.333, "positions_angstrom": {"B": [[2.976, 0.139, 3.412], [6.525, 5.854, 2.727], [11.264, 0.877, 6.897], [4.132, 0.469, 7.946]], "O": [[10.186, 5.909, 3.631], [1.723, 0.658, 3.414], [9.759, 9.353, 0.994], [8.184, 5.31, 7.239], [0.784, 5.276, 10.721], [9.575, 3.629, 2.595], [7.775, 8.364, 5.572], [6.368, 0.66, 5.338], [6.172, 4.693, 11.304], [4.313, 3.989, 1.623], [10.089, 9.244, 6.523], [0.575, 7.621, 0.436], [5.558, 9.641, 6.147], [4.892, 6.59, 9.906], [3.585, 1.132, 8.962], [1.389, 9.467, 6.42], [0.188, 9.901, 10.556], [8.266, 8.265, 8.177], [5.426, 2.681, 4.035], [1.038, 5.229, 4.961], [10.468, 6.133, 6.498], [6.252, 4.59, 8.748], [10.255, 3.661, 7.252], [5.51, 7.047, 5.96], [2.275, 7.123, 9.666], [9.945, 5.291, 9.243], [5.018, 9.194, 1.194], [10.639, 1.393, 3.361], [7.784, 11.311, 0.887], [6.549, 2.431, 1.136], [3.679, 4.394, 5.059], [8.109, 1.52, 2.989], [9.937, 1.136, 7.122], [4.57, 2.602, 10.749], [2.88, 6.059, 0.602], [2.974, 6.928, 5.378], [0.166, 7.775, 4.806], [2.208, 9.887, 8.968], [7.817, 10.577, 7.022], [0.512, 1.227, 5.697], [3.296, 11.206, 7.012], [5.854, 6.793, 1.977], [2.231, 2.87, 10.41], [9.865, 7.813, 10.205], [5.497, 0.371, 7.81], [1.89, 0.568, 10.783], [5.705, 8.594, 3.801], [9.099, 2.734, 5.081], [3.872, 0.598, 4.334], [11.225, 10.354, 4.422], [3.693, 5.774, 7.684], [7.724, 9.2, 10.649], [7.472, 8.903, 1.966], [10.859, 3.347, 11.009], [6.011, 4.175, 6.148], [5.879, 5.201, 3.726], [4.197, 0.329, 0.223], [2.753, 5.673, 3.055], [5.873, 0.42, 2.712], [0.665, 0.221, 7.818], [2.672, 9.49, 0.144], [7.853, 5.657, 2.501], [3.286, 10.534, 2.496], [7.496, 6.601, 10.057], [1.64, 3.898, 1.433], [7.795, 2.748, 7.404], [9.818, 5.512, 0.797], [3.899, 8.121, 7.796]], "Si": [[1.135, 3.57, 11.257], [6.203, 5.626, 9.995], [2.597, 5.524, 4.642], [1.68, 6.674, 11.082], [7.076, 1.081, 1.843], [5.393, 1.071, 4.125], [4.025, 6.985, 6.598], [0.051, 9.199, 5.545], [3.335, 1.474, 10.531], [3.826, 10.285, 0.997], [10.432, 4.922, 10.743], [9.359, 2.335, 3.531], [8.18, 9.741, 0.79], [8.299, 7.972, 9.755], [3.68, 6.909, 8.897], [5.256, 4.112, 4.735], [8.517, 9.122, 6.826], [5.387, 3.376, 0.518], [9.755, 5.156, 7.586], [5.96, 8.395, 2.216], [9.239, 2.517, 6.684], [0.362, 0.564, 4.225], [7.008, 4.187, 7.39], [1.735, 10.347, 10.442], [6.304, 11.002, 6.611], [1.916, 10.533, 7.528], [2.961, 4.858, 1.702], [11.081, 6.227, 4.969], [10.763, 8.685, 11.248], [9.378, 5.205, 2.393], [6.163, 8.396, 5.324]]}}, "run_times": ["melt and quench on the learned potential PET-MAD-S 1.6 (with VASP's single points, to correct its pressure), 6 runs (98 to 103 atoms): 2,919 to 8,096 s each on 4 vCPUs (AMD EPYC, Intel Xeon).", "r²SCAN+rVV10 relaxation in VASP, 6 runs (98 to 103 atoms): 263 to 669 s each on 16 vCPUs (AMD EPYC, Intel Xeon).", "r²SCAN response to a field in VASP, 4 runs (100 to 103 atoms): 1,562 to 2,490 s each on 16 vCPUs (AMD EPYC).", "r²SCAN response to a field in VASP (again, by damped steps, as the Born charges had missed their sum rule), 4 runs (100 to 103 atoms): 1,241 to 2,941 s each on 16 vCPUs (AMD EPYC, Intel Xeon).", "r²SCAN+rVV10 force constants in VASP, 4 runs (100 to 103 atoms): 507 to 812 s each on 16 vCPUs (AMD EPYC, Intel Xeon).", "r²SCAN+rVV10 elastic constants in VASP, 6 runs (98 to 103 atoms): 708 to 1,563 s each on 16 vCPUs (AMD EPYC).", "HSE06 levels in VASP, 4 runs (100 to 103 atoms): 151 to 176 s each on 16 vCPUs (AMD EPYC, Intel Xeon).", "r²SCAN optical spectrum in VASP, 4 runs (100 to 103 atoms): 346 to 772 s each on 16 vCPUs (AMD EPYC, Intel Xeon)."]}